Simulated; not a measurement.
{"title": "The residual resistivity of Nb (bcc) with C between the sites, 6.0 for each 100 of all its sites", "composition, at.%": {"Nb": 94.3, "C": 5.7}, "the perfect crystal": "Nb (bcc), Im-3m (229)", "series": ["The residual resistivity of Nb (bcc) with C between the sites", "The residual resistivity of Nb (bcc) with defects, about 6 for each 100 of all the crystal's sites", "The residual resistivity of conductors with C between the sites, about 6 for each 100 of all the crystal's sites"], "method": "The Kubo–Greenwood formula, summed by our own script on the levels and velocities of plane-wave PAW DFT in VASP 6.6.1, in r²SCAN, PBEsol and LDA, all on structures that PBEsol relaxed at 520 eV on 2×2×2 k-points. Each method has one self-consistent run on each cell, on 8 other inequivalent k-points, at 400 eV, with a Gaussian smearing of 0.1 eV and the PBE PAW datasets C and Nb_pv. The runs have no spin, and no moments were tried. A periodic cell conducts perfectly by itself, so each one's conductivity, as a mean over directions, was summed with an added scattering rate η of 0.1 to 0.5 eV (a Lorentzian's half width), and fitted to 1/(ρ + aη) + cη. The result is the cells' mean ρ, and the extrapolation is our own. The atoms are at rest, so it leaves out phonons, as well as grain boundaries, surfaces, spin–orbit coupling and localisation beyond the cell.", "structures found by": "Three supercells of different shapes each had 200 Nb sites. In each, 12 C atoms were put at random, but at least 2.45 Å apart, on images of one place. That place is the lowest that the learned potential PET-MAD found for a lone one, by relaxing it from 3 holes and points between neighbours. Each cell was shaken and relaxed on PET-MAD, and PBEsol then relaxed its atoms and its cell. The disorder is frozen in, and wasn't annealed. We didn't calculate whether the crystal would hold so much, or would hold it in this form, so a real film may instead have other defects, clusters or a second phase.", "our tests": "We compared about 680 of our results with about 3 defects for each 100 sites, in PBEsol, with the dilute limit by another method and program, which they needn't match exactly. In hosts with ample carriers, about 530 defects with no spin gave a median of 0.99 times that limit, with four fifths between 0.78 and 1.22 times, and all between 0.3 and 2.5. Another 70 weak scatterers, whose limit is under 5 µΩ·cm, gave 0.8 to 2.3 times, and 34 that were run with spin 0.2 to 1.9. In semimetals and other hosts with few carriers, 46 gave 0.1 to 3.3 times. That leaves out the cases that we call unresolved and ten whose guests lay in another place, and no larger amount was compared. The functionals share these errors, so their spread is no bound on them.", "lab check": "This method narrowly passed its lab check on crystals. r²SCAN (or PBEsol, for three with moments) was off by a factor of 1.32 on average, where our limit for passing is 1.35, against the measured residual resistivities of 21 crystals with 2 to 26% of vacancies or solutes. It gave 0.6 to 1.3 times the measured value, but 3.5 times for one nitride whose perfect crystal is unstable. It put in the right order all ten pairs that differ only in amount, and whose measured values differ by over 20%. None had interstitials or exchanged atoms, and none was of NiAl, TiN, Ru, Mo, Rh or Ir.", "results": {"r²SCAN": {"the residual resistivity, in µΩ·cm": 29.6, "the same from each cell alone, µΩ·cm": [31.6, 28.4, 28.7], "the same from η of 0.2 to 0.6 eV, µΩ·cm": 30.2, "the same for the perfect crystal, which should give zero, µΩ·cm": 0.1, "states at the Fermi level, per eV and atom": 1.1, "the perfect crystal's states there": 1.4}, "PBEsol": {"the residual resistivity, in µΩ·cm": 28.2, "the same from each cell alone, µΩ·cm": [29.8, 27.0, 27.8], "the same from η of 0.2 to 0.6 eV, µΩ·cm": 28.9, "the same for the perfect crystal, which should give zero, µΩ·cm": 0.1, "states at the Fermi level, per eV and atom": 1.2, "the perfect crystal's states there": 1.5}, "LDA": {"the residual resistivity, in µΩ·cm": 27.8, "the same from each cell alone, µΩ·cm": [29.3, 26.5, 27.6], "the same from η of 0.2 to 0.6 eV, µΩ·cm": 28.4, "the same for the perfect crystal, which should give zero, µΩ·cm": 0.1, "states at the Fermi level, per eV and atom": 1.2, "the perfect crystal's states there": 1.5}}, "the methods' range, as % of their mean": 6, "the resistivity over the number of defects for each 100 of all the sites, µΩ·cm": {"r²SCAN": 4.9, "PBEsol": 4.7, "LDA": 4.6}, "each element's rough share of the states at the Fermi level within the atoms' spheres, in r²SCAN, %": {"Nb": 100, "C": 0}, "the relaxed cells, in PBEsol": {"density, g/cm³": 8.52, "the perfect crystal's density, g/cm³": 8.7, "swelling over the perfect crystal with as many sites, % by volume (unsure by 0.5 points or more)": 3.0, "a guest's mean number of host atoms within 1.25 times its distance from the second nearest": {"Nb": 6.0}, "the largest principal strain of any cell against the perfect crystal, at equal volumes, % (unsure by up to 2 points)": 1.9, "rms move of the atoms from their sites, Å": 0.18, "shortest and typical distance from an atom of the first element to the nearest of the second, Å": {"C–C": [2.99, 4.07], "C–Nb": [2.01, 2.05], "Nb–Nb": [2.63, 2.77]}}, "the first cell": {"vectors, Å": [[-3.322, -6.616, -13.306], [3.325, -13.224, 6.648], [-14.944, -1.648, 4.986]], "atoms, Å": [["C", -4.96, -11.62, 0.01], ["C", -3.32, -8.26, -11.73], ["C", -3.32, -8.24, 3.41], ["C", -14.9, -11.54, -3.45], ["C", -6.62, -14.94, 8.31], ["C", -8.23, -4.96, 3.32], ["C", -11.55, -6.64, -0.01], ["C", -13.39, -4.96, -1.74], ["C", -1.73, -13.23, -1.66], ["C", 0.08, -9.8, -1.54], ["C", -1.7, -8.24, -6.65], ["C", -11.64, -16.53, -4.96], ["Nb", -9.92, -19.99, -3.39], ["Nb", -8.31, -18.19, -4.96], ["Nb", -6.68, -16.53, -6.6], ["Nb", -6.62, -19.78, -3.27], ["Nb", -5.02, -18.13, -4.97], ["Nb", -3.3, -16.49, -6.63], ["Nb", -1.64, -14.79, -8.26], ["Nb", -1.69, -18.16, -5.02], ["Nb", -14.93, -14.86, -5.01], ["Nb", -9.95, -6.72, 6.5], ["Nb", -14.96, -18.15, -1.67], ["Nb", -13.22, -16.48, -3.38], ["Nb", -11.59, -14.48, -4.97], ["Nb", -9.84, -13.19, -6.6], ["Nb", -8.3, -11.5, -8.24], ["Nb", -6.68, -9.86, -9.93], ["Nb", -5.36, -8.24, -11.7], ["Nb", -13.26, -19.78, -0.06], ["Nb", -11.65, -18.16, -1.68], ["Nb", -10.06, -16.55, -3.37], ["Nb", -8.33, -14.87, -4.97], ["Nb", -6.62, -13.2, -6.66], ["Nb", -4.9, -11.49, -8.29], ["Nb", -3.31, -9.85, -10.17], ["Nb", -8.33, -18.16, -1.64], ["Nb", -6.73, -16.52, -3.31], ["Nb", -5.01, -14.88, -5.03], ["Nb", -3.31, -13.17, -6.64], ["Nb", -1.57, -11.5, -8.39], ["Nb", -5.04, -18.19, -1.66], ["Nb", -3.42, -16.59, -3.39], ["Nb", -1.66, -14.88, -5.01], ["Nb", 0.0, -16.62, -3.4], ["Nb", -16.23, -9.84, -6.84], ["Nb", -14.88, -8.19, -8.43], ["Nb", -14.78, -11.63, -5.48], ["Nb", -13.19, -9.76, -6.73], ["Nb", -11.56, -8.23, -8.32], ["Nb", -14.94, -14.81, -1.65], ["Nb", -13.35, -13.1, -3.28], ["Nb", -11.56, -11.47, -4.92], ["Nb", -9.89, -9.84, -6.57], ["Nb", -8.28, -8.24, -8.27], ["Nb", -6.71, -6.58, -9.95], ["Nb", -13.31, -16.51, -0.04], ["Nb", -11.62, -14.85, -1.64], ["Nb", -9.94, -13.15, -3.22], ["Nb", -8.28, -11.56, -4.96], ["Nb", -6.58, -9.89, -6.66], ["Nb", -4.95, -8.24, -8.37], ["Nb", -3.33, -6.66, -10.16], ["Nb", -11.67, -18.14, 1.63], ["Nb", -9.99, -16.5, 0.0], ["Nb", -8.35, -14.87, -1.63], ["Nb", -6.68, -13.29, -3.4], ["Nb", -4.99, -11.58, -5.07], ["Nb", -3.25, -9.84, -6.69], ["Nb", -16.46, -10.01, -3.72], ["Nb", -8.31, -18.16, 1.66], ["Nb", -6.7, -16.5, 0.0], ["Nb", -5.04, -14.91, -1.7], ["Nb", -3.24, -13.28, -3.32], ["Nb", -1.72, -11.6, -4.99], ["Nb", -3.43, -16.6, 0.01], ["Nb", -1.73, -15.29, -1.7], ["Nb", -0.1, -13.22, -3.25], ["Nb", -0.13, -16.66, 0.0], ["Nb", -14.84, -8.15, -5.09], ["Nb", -13.26, -6.54, -6.67], ["Nb", -15.04, -11.42, -1.42], ["Nb", -13.32, -9.92, -3.37], ["Nb", -11.57, -8.23, -4.97], ["Nb", -9.98, -6.59, -6.64], ["Nb", -13.21, -13.25, -0.01], ["Nb", -11.62, -11.51, -1.62], ["Nb", -9.93, -9.92, -3.29], ["Nb", -8.26, -8.25, -5.0], ["Nb", -6.62, -6.64, -6.67], ["Nb", -5.06, -5.06, -8.36], ["Nb", -13.43, -16.48, 3.25], ["Nb", -11.69, -14.86, 1.64], ["Nb", -9.96, -13.22, 0.04], ["Nb", -8.28, -11.6, -1.64], ["Nb", -6.66, -9.91, -3.39], ["Nb", -4.97, -8.26, -5.0], ["Nb", -3.3, -6.7, -6.72], ["Nb", -10.03, -16.59, 3.36], ["Nb", -8.35, -14.89, 1.68], ["Nb", -6.58, -13.19, 0.02], ["Nb", -4.98, -11.59, -2.04], ["Nb", -3.37, -9.87, -3.35], ["Nb", -1.73, -8.16, -4.58], ["Nb", -6.64, -16.53, 3.28], ["Nb", -5.06, -14.92, 1.66], ["Nb", -3.37, -13.2, -0.1], ["Nb", -1.63, -11.18, -1.61], ["Nb", -14.87, -11.54, 1.4], ["Nb", -1.74, -14.96, 1.63], ["Nb", -0.17, -13.26, -0.05], ["Nb", 1.53, -14.88, 1.67], ["Nb", -16.69, -6.68, -3.45], ["Nb", -15.05, -8.32, -1.74], ["Nb", -13.3, -6.55, -3.31], ["Nb", -13.2, -9.8, 0.02], ["Nb", -11.58, -8.21, -1.62], ["Nb", -9.9, -6.66, -3.39], ["Nb", -8.34, -4.97, -5.03], ["Nb", -13.37, -13.14, 3.38], ["Nb", -11.59, -11.55, 1.68], ["Nb", -9.89, -9.95, 0.02], ["Nb", -8.19, -8.37, -1.74], ["Nb", -6.59, -6.65, -3.37], ["Nb", -5.05, -5.0, -5.01], ["Nb", -11.73, -14.89, 4.97], ["Nb", -10.03, -13.27, 3.33], ["Nb", -8.32, -11.59, 1.74], ["Nb", -6.55, -10.04, 0.02], ["Nb", -4.91, -8.3, -1.61], ["Nb", -3.37, -6.56, -3.22], ["Nb", -1.79, -4.99, -4.96], ["Nb", -10.09, -16.64, 6.51], ["Nb", -8.35, -14.94, 4.97], ["Nb", -6.74, -13.3, 3.44], ["Nb", -5.07, -11.69, 2.06], ["Nb", -3.41, -10.0, 0.14], ["Nb", -1.53, -8.24, -1.49], ["Nb", -4.99, -14.91, 4.98], ["Nb", -3.32, -13.36, 3.37], ["Nb", -1.68, -11.71, 1.72], ["Nb", 0.03, -9.9, 0.5], ["Nb", -1.64, -14.9, 4.94], ["Nb", -0.01, -13.27, 3.3], ["Nb", 1.66, -11.62, 1.76], ["Nb", -15.45, -4.95, -1.77], ["Nb", -14.9, -8.2, 1.77], ["Nb", -13.61, -6.5, -0.14], ["Nb", -11.33, -5.09, -1.6], ["Nb", -13.28, -9.95, 3.4], ["Nb", -11.56, -8.21, 1.58], ["Nb", -9.5, -6.75, -0.07], ["Nb", -8.17, -4.97, -1.81], ["Nb", -6.67, -3.32, -3.39], ["Nb", -11.63, -11.59, 5.03], ["Nb", -9.95, -9.93, 3.37], ["Nb", -8.16, -8.34, 1.72], ["Nb", -6.48, -6.73, -0.07], ["Nb", -4.94, -4.99, -1.69], ["Nb", -3.37, -3.33, -3.36], ["Nb", -11.71, -14.88, 8.33], ["Nb", -10.09, -13.29, 6.58], ["Nb", -8.36, -11.6, 5.02], ["Nb", -6.66, -9.92, 3.48], ["Nb", -4.87, -8.32, 1.81], ["Nb", -3.28, -6.6, 0.07], ["Nb", -1.65, -4.97, -1.65], ["Nb", -8.68, -14.98, 8.28], ["Nb", -6.64, -13.36, 6.71], ["Nb", -5.02, -11.65, 5.12], ["Nb", -3.27, -10.29, 3.46], ["Nb", -1.73, -8.19, 1.86], ["Nb", 0.07, -6.55, 0.05], ["Nb", -3.27, -13.18, 6.64], ["Nb", -1.61, -11.63, 5.08], ["Nb", 0.01, -9.91, 3.47], ["Nb", -0.03, -13.15, 6.6], ["Nb", 1.64, -11.52, 5.01], ["Nb", -15.05, -4.95, 1.67], ["Nb", -13.23, -6.64, 3.24], ["Nb", -11.57, -5.04, 1.52], ["Nb", -9.92, -3.23, 0.01], ["Nb", -13.21, -9.86, 6.76], ["Nb", -11.59, -8.3, 4.92], ["Nb", -9.79, -6.55, 3.24], ["Nb", -8.13, -4.93, 1.27], ["Nb", -6.5, -3.3, -0.13], ["Nb", -11.64, -11.55, 8.36], ["Nb", -9.88, -9.93, 6.74], ["Nb", -8.23, -8.27, 5.02], ["Nb", -6.64, -6.54, 3.35], ["Nb", -4.94, -4.92, 1.61], ["Nb", -3.32, -3.33, -0.08], ["Nb", -1.71, -1.65, -1.71], ["Nb", -10.06, -13.22, 10.02], ["Nb", -8.36, -11.96, 8.33], ["Nb", -6.72, -9.96, 6.78], ["Nb", -4.88, -8.26, 4.99], ["Nb", -3.29, -6.2, 3.37], ["Nb", -1.6, -4.88, 1.63], ["Nb", 0.02, -3.22, -0.03], ["Nb", -1.71, -8.22, 4.98], ["Nb", 0.03, -6.53, 3.34], ["Nb", -13.34, -3.36, 3.28], ["Nb", -13.25, -6.64, 6.51], ["Nb", -11.54, -5.01, 4.77], ["Nb", -9.8, -3.34, 3.2], ["Nb", -7.88, -1.67, 1.65], ["Nb", -11.57, -11.55, -7.94], ["Nb", -6.62, -3.39, 3.37], ["Nb", -4.96, -1.6, 1.64], ["Nb", -0.03, -0.03, 0.0]]}, "run_times": ["relaxations with the learned potential PET-MAD, and not DFT, 5 runs (55 to 212 atoms): 33 to 53 s each on 4 vCPUs (AMD EPYC).", "PBEsol relaxation, in VASP, 4 runs (200 to 212 atoms): 3,508 to 20,915 s each on 32 vCPUs (AMD EPYC, Intel Xeon).", "r²SCAN single point with optical matrix elements, in VASP, 6 runs (200 to 212 atoms): 5,649 to 11,849 s each on 32 vCPUs (AMD EPYC, Intel Xeon).", "PBEsol single point with optical matrix elements, in VASP, 6 runs (200 to 212 atoms): 2,806 to 8,113 s each on 32 vCPUs (AMD EPYC, Intel Xeon).", "LDA single point with optical matrix elements, in VASP, 6 runs (200 to 212 atoms): 3,274 to 11,126 s each on 32 vCPUs (AMD EPYC, Intel Xeon)."]}